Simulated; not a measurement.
{"formula": "Tl2Tm2PaSe6", "space_group": "C2/m", "property": "effective masses", "method": {"name": "r²SCAN+rVV10 without spin–orbit coupling or phonons, as the bare bands' conductivity masses, averaged over each edge's carriers at 300 K", "program": "Our DFT code and BoltzTraP2 26.3.1", "known_error": "We have no test on magnets or on bands as narrow as its holes', whose masses depend strongly on the functional, and whose real carriers often hop as small polarons."}, "notes": ["A carrier's mass is the harmonic mean over directions.", "The distance to the next band is the least at one k-point, among the states within 0.1 eV of the edge.", "A density-of-states mass is that of one band with both spins which would hold as many carriers.", "Real 4f levels, which are left out, can lie within the gap, and then take the place of a band edge.", "The moments are held in their order, which a real crystal may have lost at 300 K. Another order, even of nearly the same energy, can halve or double a heavy mass.", "Values are capped at 50 mₑ. A heavier mass is only rough, and the interpolation's noise can make it far too light.", "In reality an actinide's 5f bands are much changed by spin–orbit coupling and by correlation, which are left out, so the figures for any edge that is made of them are only a rough guide.", "Coordinates of k are in the reciprocal axes of the conventional cell.", "The remaining notes are on the crystal's structure and ground state.", "Few compounds of Pa have been made, so a missing competing phase is likelier than usual.", "Tm is calculated as trivalent, with its 4f electrons held in the core, so their moment and levels are left out. Its PAW file is pslibrary's, regenerated with an added f projector that was set by agreement with VASP.", "Tm's empty 4f level may really lie below the conduction band, and narrow the gap.", "A partly filled 5f shell has several states in r²SCAN, and a calculation can end in one that is up to 0.1 eV per atom above the lowest, with another gap and another ranking of the magnetic orders.", "r²SCAN puts the filled 5f levels of protactinium too high and the empty ones too low, so the real gap may be much wider than r²SCAN's.", "With spin–orbit coupling a gap in r²SCAN+rVV10 is usually too narrow, so it needn't be nearer the real one than the gap without.", "The ground state's values with spin–orbit coupling are our DFT code's without it, plus the changes that VASP finds in r²SCAN, since our DFT code can't add it with our PAW files that hold 4f electrons in the core.", "r²SCAN+rVV10 can choose the wrong magnetic order, or give one to a crystal that really has none."], "caution": "Some of these results are doubtful; see the notes after them.", "values": {"electron_mass_mₑ": 2.4, "electron_masses_by_direction_mₑ": {"along b": 1.6, "at 11° from a": 2.2, "at 11° from the normal to the ab plane": 5.6}, "electron_density_of_states_mass_mₑ": 2.2, "effective_density_of_conduction_states_at_300_K_per_cm3": 8.2e+19, "conduction_bottom_at": "near k = (0.15, 1, −0.3)", "distance_to_the_next_conduction_band_of_its_spin_eV": 0.05, "distance_to_the_conduction_bottom_of_the_other_spin_eV": 0.19, "hole_mass_mₑ": "over 50", "hole_masses_by_direction_mₑ": {"along b": "over 50", "along a": "over 50", "normal to the ab plane": "over 50"}, "hole_density_of_states_mass_mₑ": 15, "effective_density_of_valence_states_at_300_K_per_cm3": 1.4e+21, "valence_top_at": "Γ", "distance_to_the_next_valence_band_of_its_spin_eV": 1.16, "distance_to_the_valence_top_of_the_other_spin_eV": 1.08}, "structure": {"cell": {"a": 7.079, "b": 12.301, "c": 8.07, "beta": 107.03}, "sites": [["Tl", "4g", 0, 0.1657, 0], ["Tm", "4h", 0, 0.3329, 0.5], ["Pa", "2c", 0, 0, 0.5], ["Se", "4i", 0.2699, 0, 0.2962], ["Se", "8j", 0.2359, 0.1684, 0.7034]], "relaxed_in": "r²SCAN+rVV10", "starting_structure": "a calculated one from the Alexandria database"}, "ground_state": {"method": "r²SCAN+rVV10", "program": "our DFT code", "energy_above_hull_meV_per_atom": 24, "magnetic_order_without_4f_moments": "ferromagnetic", "kind_of_order_is_decided_in_this_method": false}, "notes_on_the_results": {"notes": ["Holes, whose edge lies at Γ: 69 mₑ along b, 82 along a and 300 normal to the ab plane, with a harmonic mean of 100. Their density-of-states mass, that of one band with both spins which would hold as many carriers as all their valleys do, is 14.9 mₑ. At the edge's own wavevector, the next band of its spin lies 1.84 eV lower. Among the states within 0.1 eV of the edge, that vertical distance falls to about 1.16 eV. The other spin's edge lies about 1.08 eV lower.", "HSE06 puts the valence top at zone-boundary point k = (0, 0, 0.5), so the holes' masses may differ from these.", "The gap of these bands, 0.75 eV, is well under HSE06's, 2.17, so their edges may be other states than the real ones, or have other shapes.", "The remaining notes are on the crystal's structure and ground state.", "The ground state's moments on protactinium are the spins alone, without the orbital moments that spin–orbit coupling brings. The real moments on protactinium, and their order, may be quite different, or they may vanish.", "The magnetic order is undecided, since the lowest states are too close to rank with confidence.", "The ground state's band edges weren't searched for again with spin–orbit coupling, so its gap with that may be too wide."]}, "run_times": {"this_property": ["Our DFT code, r²SCAN+rVV10 single point with band energies, 6 runs (11 atoms, 108 k-points, spin-polarised): from 9 s (bands at 1 k-point) to 33 s (bands at 320 k-points) on 16 vCPUs (AMD EPYC), summing to 2.3 min.", "BoltzTraP2, band interpolation and Boltzmann transport (11 atoms, 8 bands, 567 irreducible k-points): 5 s on 4 vCPUs (AMD EPYC).", "Together these used 38 vCPU-minutes."]}}